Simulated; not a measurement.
{"step": "H2* → 2 H*", "covered_by": "Si*, 12 in the cell, or 7.6 a nm²", "face": "IrSi(011)", "about": "Part of a network of reactions for the thermal atomic layer deposition of IrSi on itself. The slab was cut from the crystal at rev-vdW-DF2's lattice (a = 5.556, b = 3.295, c = 6.265 Å), and is 7.4 Å thick, with its lowest 50% of atoms held and Si outermost. In rev-vdW-DF2 it had the lowest surface energy, by only 1 to 3%, of 38 endings of 9 low-index faces that aren't polar, each in its smallest cell, at chemical potentials midway between those of the film's equilibria with its two neighbouring solids. In rev-vdW-DF2's tests of this slab with Cl, CO and an adatom, a finer k-mesh than the energies' moved an energy of adsorption by up to 0.03 eV (1.6%), and more held layers by 0.07 eV (4.1%), where the percentages are of those energies' mean size.", "method": "Plane-wave PAW DFT in our DFT code. rev-vdW-DF2 made the structures and vibrations, from starts that learned potentials proposed, and r²SCAN+rVV10, optB88-vdW and RPBE are single points on those structures. optB88-vdW is close kin to rev-vdW-DF2, so their agreement shows little. RPBE has no dispersion, so it binds large fragments too weakly, to the slab and to each other. A star marks what is adsorbed. Energies are electronic, with no zero-point energy unless they say so. PET-MAD ran with D3 dispersion. The slab is Ir48Si48, with its lowest 48 atoms held, in a cell of 1.57 nm² by 25 Å, with a dipole correction. Its k-mesh is 2×2 shifted for structures and 2×2 shifted for energies, which are extrapolated from a Gaussian smearing of 0.2 eV. Each energy had a search for lower electronic states. rev-vdW-DF2's also tested for a magnet, and the other methods have spin only where it found one. In a bond or a structure the slab's atoms are marked (s) and the layer's (l), and z is from the slab's highest atom under the layer alone. Atoms count as bonded within 1.22 times the sum of their covalent radii plus 0.1 Å, and hollows of different stacking aren't told apart. Wavenumbers are with the slab held still, so by the reduced mass the stretch of a bond to one of its atoms is too low, by up to about half where that atom is much the lighter. The layer is held still too, so the stretch of a heavy atom's bond to one of its light atoms can be several times too low. The layer serves as the surface. Its atoms stay near their places in the lowest arrangement found in which all touch the slab, and none of the slab's moves by over about 1.8 Å. Each energy is taken against that layer alone. Whatever the equation names is added to the whole layer. Whether such a layer would form, or last at a process's temperature, isn't tested here. Each reactant and product is at its lowest found, in a cell of its own with the whole layer. But H2* was sought by landing the free molecule, so a lower form may lie behind a barrier. A path may pass through such a form, and the values still count from the given one.", "the_layer_alone_in_rev-vdW-DF2": {"copies_by_their_bonds": {"Si to 2 Ir and 1 Si": 8, "Si to 2 Ir": 4}, "contacts_of_bonding_length_between_copies": {"Si–Si": 12}}, "search": "The learned potential PET-MAD began 18 scans and 40 guesses with the bonds half made, and refined the lowest. DFT tried 2 of its lowest paths, and a lower one may exist. Moves between sites are taken to be faster than the step.", "known_errors": ["Against 15 barriers of small molecules on Ru, Rh, Ir and NiAl, derived from measurements (three are those of functionals that match molecular beams, one of them RPBE), the mean absolute error was 0.41 eV (46% of the mean size) in rev-vdW-DF2, 0.50 (55%) in r²SCAN+rVV10, 0.35 (39%) in optB88-vdW and 0.16 (18%) in RPBE. On average rev-vdW-DF2 put the 7 from the gas 0.56 eV (77%) too low, the 5 splittings on the surface 0.29 eV (31%) too low and the 3 recombinations 0.28 eV (22%) too high. In rev-vdW-DF2, 29 differences between them of over 0.2 eV (0.87 on average) were 58% off, and 86% had the right sign. So rev-vdW-DF2 missed our pass mark (0.2 eV and 25%, with differences under 50% off and 85% right in sign). RPBE met it. Trends between faces are barely tested. No measured case had a halogen, a precursor or a large ligand, or was on Mo or a silicide.", "That check is of clean faces. Among spectators only two values were checked, water's binding among O on Ru and CO's barrier to burning among O on Rh (with 0.44 of a layer, against the measured 0.5), and the mean absolute error was 0.18 eV (20% of the mean size) in rev-vdW-DF2, 0.33 (37%) in r²SCAN+rVV10, 0.18 (21%) in optB88-vdW and 0.27 (30%) in RPBE. These are too few for a pass.", "A lower arrangement may exist. A fragment that is no step's reactant has seldom had such a start.", "Of 161 random states and tops on covered faces, a search twice as long from another seed found one lower by over 0.1 eV for 29 (18%), by 1.12 eV at most, and only a higher one for 25. It found one for 1 of the 2 that had none.", "In 14 random cases with no spin in the narrower cells, VASP's r²SCAN+rVV10 gave the saddles' heights over their two ends within 0.008 eV of this program's on average (1.0% of their mean size), and 0.04 eV at worst."], "outcome": "The top is a saddle that was converged on DFT's forces, with a negative curvature along its mode. DFT relaxations from its two sides gave the structures before and after it. Those could stop at 0.05 eV/Å, so either may be a shelf and no true minimum.", "top_above_the_reactants_eV": {"covered": {"rev-vdW-DF2": 0.32, "r²SCAN+rVV10": 0.25, "optB88-vdW": 0.39, "RPBE": 0.45, "range": "0.20 eV, 57% of their mean size (0.14 eV without RPBE)"}, "clean": {"rev-vdW-DF2": 0.42, "r²SCAN+rVV10": 0.4, "optB88-vdW": 0.43, "RPBE": 0.53}}, "top_above_the_free_molecule_eV": {"covered": {"rev-vdW-DF2": 0.24, "r²SCAN+rVV10": 0.17, "optB88-vdW": 0.3, "RPBE": 0.49, "range": "0.32 eV, 107% of their mean size (0.13 eV without RPBE)", "signs": "agree"}, "clean": {"rev-vdW-DF2": 0.36, "r²SCAN+rVV10": 0.33, "optB88-vdW": 0.36, "RPBE": 0.55}}, "top_above_the_products_eV": {"covered": {"rev-vdW-DF2": 1.23, "r²SCAN+rVV10": 1.48, "optB88-vdW": 1.36, "RPBE": 1.35, "range": "0.25 eV, 18% of their mean size (0.25 eV without RPBE)"}, "clean": {"rev-vdW-DF2": 1.09, "r²SCAN+rVV10": 1.39, "optB88-vdW": 0.93, "RPBE": 1.01}}, "reaction_energy_eV": {"covered": {"rev-vdW-DF2": -0.91, "r²SCAN+rVV10": -1.23, "optB88-vdW": -0.97, "RPBE": -0.9, "range": "0.33 eV, 33% of their mean size (0.32 eV without RPBE)", "signs": "agree"}, "clean": {"rev-vdW-DF2": -0.66, "r²SCAN+rVV10": -0.99, "optB88-vdW": -0.51, "RPBE": -0.48}}, "rise_of_the_top_from_the_clean_face_eV": {"rev-vdW-DF2": -0.13, "r²SCAN+rVV10": -0.16, "optB88-vdW": -0.06, "RPBE": -0.06, "range": "0.10 eV, 98% of their mean size (0.10 eV without RPBE)", "signs": "agree"}, "rates": {"about": "By transition-state theory, at kT/h over the highest in free energy of the top and the two sides, with no tunnelling, diffusion or count of equivalent paths. Where two fragments meet, a constant is per site, and is to be multiplied by both coverages. The adsorbate's atoms vibrate harmonically on a rigid slab, with imaginary modes and those under 50 cm⁻¹ raised to that, which understates the entropy of what is loosely bound. They leave out the layer's own vibrations and the entropy of its arrangements.", "°C": [200, 300, 400], "forward": {"rev-vdW-DF2_zero_point_change_to_the_top_eV": -0.01, "rev-vdW-DF2_prefactor_over_the_top_at_300_°C_per_s": "2.2e+10", "log10_rate_constant_per_s": {"rev-vdW-DF2": [7.2, 7.6, 7.9], "r²SCAN+rVV10": [7.9, 8.2, 8.4], "optB88-vdW": [6.4, 7.0, 7.3], "RPBE": [5.8, 6.4, 6.9], "range": [2.1, 1.8, 1.5], "range_without_RPBE": [1.5, 1.2, 1.1]}}, "backward": {"rev-vdW-DF2_zero_point_change_to_the_top_eV": -0.1, "rev-vdW-DF2_prefactor_over_the_top_at_300_°C_per_s": "7.8e+12", "log10_rate_constant_per_s": {"rev-vdW-DF2": [0.9, 3.0, 4.5], "r²SCAN+rVV10": [-1.8, 0.8, 2.6], "optB88-vdW": [-0.6, 1.8, 3.5], "RPBE": [-0.4, 1.9, 3.6], "range": [2.7, 2.2, 1.9], "range_without_RPBE": [2.7, 2.2, 1.9]}}, "from_the_gas": {"about": "Of an ideal gas that is trapped at every collision, and then either leaves or takes this step, on 15 sites a nm².", "collisions_per_site_and_s_at_10_Pa": [57000.0, 52000.0, 48000.0], "log10_chance_per_collision": {"rev-vdW-DF2": [-4.4, -3.9, -3.6], "r²SCAN+rVV10": [-3.6, -3.3, -3.1], "optB88-vdW": [-5.0, -4.5, -4.1], "RPBE": [-7.1, -6.2, -5.5], "range": [3.5, 2.9, 2.4], "range_without_RPBE": [1.4, 1.2, 1.0]}}}, "in_rev-vdW-DF2": {"apart": {"H2*": "no bond to the slab", "H*": "H to 1 Si"}, "along_the_path": {"before": {"eV_against_the_top_on_the_structures_mesh": -0.32, "parting_H1–H2_Å": 0.76, "bonded": "no bond to the slab"}, "top": {"eV_against_the_top_on_the_structures_mesh": 0.0, "parting_H1–H2_Å": 0.94, "bonded": "H to 1 Si (×2)"}, "after": {"eV_against_the_top_on_the_structures_mesh": -1.23, "parting_H1–H2_Å": 2.87, "bonded": "H to 1 Si (×2)"}}, "at_the_top": {"bonds_to_the_slab_Å": {"H1–Si(l)": [1.88], "H2–Si(s)": [1.83]}, "own_bonds_Å": {"H1–H2": 0.94}, "bader_charge_e": -0.27, "bader_charges_e": {"H1": -0.07, "H2": -0.2}, "work_function_eV": {"the_layer_alone": 4.72, "with_it": 4.72}, "wavenumbers_cm-1": "402i 491 689 911 1134 1507", "structure_Å": "H1 0.00 0.00 1.90; H2 -0.41 0.81 1.63; Si(l) 0.85 -1.39 0.97; Si(s) -0.72 1.46 -0.05"}}, "notes": ["On the clean face, the saddle's mode hardly changes the reacting H–H distance, so it's mainly another motion, such as a turn, a slide or an approach to the slab.", "The two faces' tops are bound in unlike ways, so their difference includes a change of path."], "run_times": ["a search for a fragment's layers with the learned potential PET-MAD (132 atoms): 5,184 s on 16 vCPUs (AMD EPYC).", "anneals by molecular dynamics, and relaxations with a learned potential, and not DFT (108 atoms): 85 s on one shared H100.", "relaxations with a learned potential, and not DFT (108 atoms): 2 s on one shared H100.", "rev-vdW-DF2 relaxation of a slab in our DFT code, 5 runs (108 atoms): 117 to 162 s each on 16 vCPUs (AMD EPYC).", "rev-vdW-DF2 single point on a slab in our DFT code, with a search for lower electronic states, 4 runs (108 to 110 atoms): 108 to 559 s each on 16 vCPUs (AMD EPYC, Intel Xeon).", "a search for a fragment's poses with the learned potential PET-MAD (110 atoms): 361 s on 16 vCPUs (Intel Xeon).", "a search for a step's saddles with the learned potential PET-MAD (110 atoms): 1,838 s on 16 vCPUs (Intel Xeon).", "rev-vdW-DF2 search for a saddle and its ends in our DFT code, with the learned potential PET-MAD choosing the steps (110 atoms): 632 s on 16 vCPUs (AMD EPYC).", "r²SCAN+rVV10 single point on a slab in our DFT code, with a search for lower electronic states, 2 runs (108 to 110 atoms): 137 to 231 s each on 16 vCPUs (AMD EPYC).", "optB88-vdW single point on a slab in our DFT code, with a search for lower electronic states, 2 runs (108 to 110 atoms): 44 to 59 s each on 16 vCPUs (AMD EPYC, Intel Xeon).", "RPBE single point on a slab in our DFT code, with a search for lower electronic states, 2 runs (108 to 110 atoms): 32 to 56 s each on 16 vCPUs (AMD EPYC).", "rev-vdW-DF2 force constants of an adsorbate by finite differences in our DFT code (110 atoms): 330 s on 16 vCPUs (Intel Xeon)."]}